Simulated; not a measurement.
{"formula": "CaV2O6", "space_group": "C2/m", "property": "band gap under pressure", "method": {"name": "r²SCAN, from cells of slightly less and more volume with the shape and atoms relaxed, at 0 K", "program": "dft", "known_error": "In our tests of r²SCAN on nine mostly stiff crystals without moments, the gap's dE/d ln V was on average 1.0 eV from the measured one and its dE/dP 7 meV per GPa, though a soft crystal's error per GPa can be many times that."}, "notes": ["The remaining notes are on the crystal's structure and ground state.", "A crystal with this formula and space group has been made, but this one began from another, predicted structure, and needn't have the same arrangement of atoms.", "In our tests on thirteen oxides of pentavalent V, the gap in r²SCAN was from 13% narrower than the measured one to 30% wider, and more often wider."], "caution": "Some of these results are doubtful; see the notes after them.", "values": {"gap_slope_with_pressure_meV_per_GPa": -9.9, "gap_slope_with_log_volume_eV": 0.19, "least_direct_gap_slope_with_log_volume_eV": 0.84, "hydrostatic_bulk_modulus_GPa": 19.4}, "measured": ["The measured bulk modulus is 49.1 GPa, at room temperature, by x-ray diffraction under pressure, on a powder (Giri et al., arXiv:2610.01290, 2026).", "A bulk modulus that is fitted to volumes under pressure depends on how fast the fit lets it rise with pressure, and can be off by several per cent. At room temperature it also tends to lie below its value at 0 K.", "Measured: bulk modulus 49.1 GPa (powder, high-pressure synchrotron X-ray diffraction)."], "structure": {"cell": {"a": 10.111, "b": 3.636, "c": 7.131, "beta": 103.51}, "sites": [["Ca", "2a", 0, 0, 0], ["V", "4i", 0.2362, 0, 0.6712], ["O", "4i", 0.0901, 0, 0.7282], ["O", "4i", 0.246, 0, 0.3964], ["O", "4i", 0.36, 0, 0.874]], "relaxed_in": "r²SCAN", "starting_structure": "a calculated one from the Alexandria database"}, "ground_state": {"method": "r²SCAN", "program": "dft", "energy_above_hull_meV_per_atom": 0, "band_gap_eV": 3.2, "magnetic_order": "none"}, "notes_on_the_results": {"notes": ["With 2% less and more volume (steps of 0.02 in ln V), and the shape and atoms relaxed, the pressure changes by +0.44 and −0.33 GPa, which is a bulk modulus of 19.4 GPa. Each 1% of volume changes a by 0.72%, b by 0.03% and c by 0.14%, and the angles too.", "The r²SCAN gap changes by −7 meV when squeezed and by +1 meV when stretched, so dE/d ln V is 0.19 eV and dE/dP is −9.9 meV per GPa. The two sides differ, so that slope is rough.", "The least direct gap changes by −19 meV when squeezed and by +14 meV when stretched, so its dE/d ln V is 0.84 eV and its dE/dP is −43.3 meV per GPa.", "A slope of under 1 eV in the volume is within the method's error, so even its sign is unsure.", "The remaining notes are on the crystal's structure and ground state.", "Only estimates put some other structures of this formula higher, so one may still be lower. They rest partly on stored DFT results in the DFT code's r²SCAN and the DFT code's r²SCAN+rVV10, shifted by a fit to the scale of the DFT code's r²SCAN, and partly on a structure that a learned potential relaxed, and DFT didn't."]}, "run_times": {"this_property": ["r²SCAN relaxation in a fixed cell, 7 runs (9 atoms, 300 k-points): from 7 s (2 steps) to 17 s (6 steps) on 16 vCPUs (AMD EPYC), summing to 90 s.", "r²SCAN single point with band energies, 3 runs (9 atoms, bands at 79 k-points): from 9 s (100 k-points) to 9 s (80 k-points) on 4 vCPUs (AMD EPYC), summing to 27 s.", "Together these used 26 vCPU-minutes."]}}